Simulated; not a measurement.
{"material": "ZrO2 with Sn on 6.25% of the cation sites and uncompensated vacancies on 3.12% of the O sites, stress-free", "series": ["ZrO2 with 2 Sn on cation sites and n uncompensated anion vacancies, in a cell of 32 formula units, stress-free: the number n changes", "Fluorite oxides with 2 Sn on cation sites and 2 uncompensated anion vacancies, in a cell of 32 formula units, stress-free: the host changes", "ZrO2 with 2 X on cation sites and 2 uncompensated anion vacancies, in a cell of 32 formula units, stress-free: the element X changes", "ZrO2 with n Sn on cation sites and 2 uncompensated anion vacancies, in a cell of 32 formula units, stress-free: the number n changes"], "method": "Plane-wave PAW DFT in our DFT code, with static nuclei, in a neutral periodic cell of 32 formula units, Zr30Sn2O62. Structures were searched with the learned potential PET-MAD, which also proposed the steps, and relaxed on r²SCAN+rVV10's forces at the k-point (¼, ¼, ¼). Values in r²SCAN, PBEsol and LDA are each relaxed again in that functional, on its own lattice, and HSE06's are single points on the r²SCAN+rVV10 structures. Energies, gaps and charges are taken on four k-points that include Γ, after a search for lower electronic states, which also tries spin in the main method, and in the others if the gap is narrow. A gap is between the last filled and the first empty level there, a defect's included. The smooth cutoff is centred at 570 eV, or 510 eV in HSE06. The cell's edges are free and its angles held. The polar phase's long axis is a, its polar and spacer layers alternate along b, and its polar axis is c. Space groups are those of the pure oxides. The starting state was tested for a plateau by relaxing its atoms further, towards 0.001 eV/Å, and then its cell if they moved, and any fall of over 0.5 meV per formula unit was kept. The reversed states and any minimum on a route weren't tested so. The cations are in one fixed quasi-random arrangement. Coordinations are Hoppe's effective ones, with their weighted bond lengths. The dopants' and vacancies' sites aren't searched again in the reversed state, so it can differ in energy. Uniform reversal is a climbing elastic band on which the rows of anions along c are held in step, as is the ions' net shift along a and b. The atoms are otherwise free. A barrier is its top over the starting state. That top wasn't tested for a second unstable direction, so a lower way may lie beside it. The polarisation is half the charge that a reversal moves along c, by Berry phases. Those phases, and the images' and the reversed state's energies, are at (¼, ¼, ¼). The steepest slope is the field along c at which the band's own path would run downhill throughout. Nothing is relaxed in a field, so it only estimates the intrinsic coercive field. Real films switch by nuclei and moving walls, at lower fields. The free path holds no atoms, and its barrier depends on the cell's size. It was searched with PET-MAD, on which its way between the saddles rests. The other methods have only the saddle that is highest in the main one.", "known_errors": ["The checks against measurements give mean differences, for r²SCAN+rVV10 unless another method is named. Our marks were set beforehand. A value's is in brackets, and changes between compositions or stresses have to be within 50% of their size, with 80% going the right way.", "The polarisation by the tetragonal route, against spontaneous ones inferred from Y-doped HfO2 films: 12% off on 3 values (mark 20%). This met our marks.", "That polarisation, against √3 times the remanent one of (111) HfO2 films with Ce, Y or Zr: 2.1 times as large on 5 values (mark 20%); the changes are 46% off; 2 of 2 go the right way. This missed our marks. A remanent value counts only the part of a film that is polar and switches.", "The steepest slope of a uniform reversal's energy against its polarisation, on the route where it's least, against the coercive fields along c of (111) HfO2 films with Ce, Y or Zr: 7.7 times as large on 5 values (mark 50%). This missed our marks. Films switch by nuclei and moving walls.", "Barriers have no measured values. Other dopants weren't checked, nor the effects of vacancies or strain.", "VASP's r²SCAN+rVV10 differs by 4% on 22 barriers (of 74 meV per formula unit on average).", "In undoped crystals, on 24 barriers (of 106 meV per formula unit on average), the differences from the RPA are 5% for r²SCAN+rVV10, 7% for r²SCAN, 5% for PBEsol, 9% for LDA and 12% for HSE06.", "The free path is searched twice, the second time harder, and the lower sound one is kept. ", "Our DFT code warns that the Berry phases' mesh is coarse, but 2×2×4 k-points changed 15 polarisations by 0.3% at most.", "Another quasi-random arrangement of the dopants changed 48 uniform barriers by 11% on average, and 37 meV per formula unit at most."], "starting_state": {"r²SCAN+rVV10": {"a_b_c_A": [5.292, 5.046, 5.1], "volume_per_cation_site_A3": 34.04, "by_element": {"Sn": {"coordination": 4.9, "bond_A": 2.269, "bader_charge_e": 1.45}, "Zr": {"coordination": 6.5, "bond_A": 2.139, "bader_charge_e": 2.68}, "O": {"coordination": 3.3, "bond_A": 2.142, "bader_charge_e": -1.34}}, "mean_anion_shifts_from_fluorite_A": {"tetragonal_along_a": 0.361, "polar_along_c": 0.275, "antipolar_along_c": 0.277}}, "gap_eV": {"r²SCAN+rVV10": 2.75, "HSE06": 3.39}}, "uniform_reversal": {"by the tetragonal structure": {"motion": "The threefold oxygens go back through their fluorite sites, and the same layers end polar.", "no_band_to_a_reversed_state": "In r²SCAN+rVV10 the reversed state relaxed to a structure nearer to the tetragonal phase. It ended 0.23 Å rms from the pure tetragonal phase, with 0 atoms over 0.7 Å from its sites, and 10% of the way to the polar phase.", "r²SCAN+rVV10": {"tetragonal_minimum": "a distorted one, in which only 67% of the Hf and Zr that could have eight bonds keep them", "anions'_mean_travel_against_the_cations_A": 0.241, "effective_charge_of_an_anion_over_that_travel_e": -2.04, "images": {"charge_switched_uC_per_cm2": [0.0, 5.9, 13.2, 22.7, 29.0, 36.8, 44.9], "energy_meV_per_formula_unit": [0.0, 5.0, 16.4, 23.0, 20.9, 15.4, 11.4], "largest_force_left_eV_per_A": 0.06}}, "top": {"r²SCAN+rVV10": {"a_b_c_A": [5.258, 5.082, 5.099], "volume_per_cation_site_A3": 34.06, "by_element": {"Sn": {"coordination": 4.2, "bond_A": 2.205, "bader_charge_e": 1.45}, "Zr": {"coordination": 6.2, "bond_A": 2.132, "bader_charge_e": 2.68}, "O": {"coordination": 3.2, "bond_A": 2.136, "bader_charge_e": -1.34}}, "mean_anion_shifts_from_fluorite_A": {"tetragonal_along_a": 0.325, "polar_along_c": 0.148, "antipolar_along_c": 0.113}}, "gap_eV": {"r²SCAN+rVV10": 3.21, "HSE06": 3.91}}}, "with the layers changing roles": {"motion": "The spacer layers turn polar as the polar ones turn into spacers. Halfway is the Pbcn structure, or the tetragonal one where the antipolar shift vanishes.", "barrier_meV_per_formula_unit": {"r²SCAN+rVV10": 55.9, "r²SCAN": 52.3, "PBEsol": 53.1, "LDA": 54.1, "HSE06": 51.4}, "polarisation_uC_per_cm2": {"r²SCAN+rVV10": 48.1, "r²SCAN": 45.2, "PBEsol": 48.9, "LDA": 51.4}, "steepest_slope_as_a_field_there_and_back_MV_per_cm": {"r²SCAN+rVV10": [8.3, 4.5], "r²SCAN": [8.0, 3.5], "PBEsol": [8.3, 3.7], "LDA": [8.2, 3.8]}, "reversed_state's_energy_meV_per_formula_unit": {"r²SCAN+rVV10": 43.0, "r²SCAN": 41.7, "PBEsol": 42.5, "LDA": 44.9}, "antipolar_shift_near_halfway_A": {"r²SCAN+rVV10": 0.05, "r²SCAN": 0.05, "PBEsol": 0.05, "LDA": 0.04}, "r²SCAN+rVV10": {"anions'_mean_travel_against_the_cations_A": 0.533, "effective_charge_of_an_anion_over_that_travel_e": -1.98, "images": {"charge_switched_uC_per_cm2": [0.0, 5.7, 9.8, 15.2, 20.2, 25.9, 33.6, 43.8, 54.1, 62.1, 69.1, 74.5, 83.3, 90.0, 96.2], "energy_meV_per_formula_unit": [0.0, 3.9, 10.8, 19.7, 26.6, 30.6, 30.9, 29.8, 35.2, 45.9, 53.8, 55.9, 52.7, 46.6, 43.0], "largest_force_left_eV_per_A": 0.07}}, "top": {"r²SCAN+rVV10": {"a_b_c_A": [5.27, 5.096, 5.106], "volume_per_cation_site_A3": 34.28, "by_element": {"Sn": {"coordination": 5.2, "bond_A": 2.267, "bader_charge_e": 1.49}, "Zr": {"coordination": 6.2, "bond_A": 2.129, "bader_charge_e": 2.68}, "O": {"coordination": 3.2, "bond_A": 2.135, "bader_charge_e": -1.35}}, "mean_anion_shifts_from_fluorite_A": {"tetragonal_along_a": 0.327, "polar_along_c": -0.134, "antipolar_along_c": 0.155}}, "gap_eV": {"r²SCAN+rVV10": 2.76, "HSE06": 3.42}}}, "across the cation planes": {"motion": "The threefold oxygens go on through a plane of cations, by the Pbcm structure. That moves charge the opposite way to the other two routes.", "barrier_meV_per_formula_unit": {"r²SCAN+rVV10": 113.6, "r²SCAN": 126.0, "PBEsol": 116.5, "LDA": 112.0, "HSE06": 145.4}, "polarisation_uC_per_cm2": {"r²SCAN+rVV10": 65.7, "r²SCAN": 67.5, "PBEsol": 65.3, "LDA": 65.0}, "steepest_slope_as_a_field_there_and_back_MV_per_cm": {"r²SCAN+rVV10": [11.7, 11.7], "r²SCAN": [12.7, 12.8], "PBEsol": [12.5, 12.6], "LDA": [12.3, 12.3]}, "reversed_state's_energy_meV_per_formula_unit": {"r²SCAN+rVV10": 0.0, "r²SCAN": 0.0, "PBEsol": 0.0, "LDA": 0.0}, "r²SCAN+rVV10": {"anions'_mean_travel_against_the_cations_A": 0.685, "effective_charge_of_an_anion_over_that_travel_e": -2.1, "images": {"charge_switched_uC_per_cm2": [0.0, 7.9, 19.2, 33.6, 49.2, 65.8, 82.1, 97.7, 112.1, 123.5, 131.5], "energy_meV_per_formula_unit": [0.0, 6.9, 29.8, 64.8, 98.9, 113.4, 99.2, 65.2, 30.1, 6.9, 0.0], "largest_force_left_eV_per_A": 0.07}}, "top": {"r²SCAN+rVV10": {"a_b_c_A": [5.304, 4.982, 5.023], "volume_per_cation_site_A3": 33.18, "by_element": {"Sn": {"coordination": 4.6, "bond_A": 2.253, "bader_charge_e": 1.46}, "Zr": {"coordination": 6.1, "bond_A": 2.124, "bader_charge_e": 2.67}, "O": {"coordination": 3.1, "bond_A": 2.116, "bader_charge_e": -1.34}}, "mean_anion_shifts_from_fluorite_A": {"tetragonal_along_a": 0.357, "polar_along_c": 0.608, "antipolar_along_c": 0.608}}, "gap_eV": {"r²SCAN+rVV10": 2.97, "HSE06": 3.61}}}}, "easiest_uniform_route": {"r²SCAN+rVV10": "with the layers changing roles", "r²SCAN": "with the layers changing roles", "PBEsol": "with the layers changing roles", "LDA": "with the layers changing roles", "HSE06": "with the layers changing roles"}, "lowest_free_path_found": {"search": "PET-MAD relaxed 8 paths, towards 2 reversed states. The one that was kept, by its r²SCAN+rVV10 top, began as the route across the cation planes, taken by single rows of oxygen. It has 6 high summits in PET-MAD, of which r²SCAN+rVV10 refined 4.", "barrier_meV_per_formula_unit": {"r²SCAN+rVV10": 32.3, "r²SCAN": 38.8, "PBEsol": 32.6, "LDA": 29.6, "HSE06": 46.2}, "PET-MAD": {"deepest_well_on_the_way_under_both_polar_states_meV_per_formula_unit": 7}, "r²SCAN+rVV10": {"barrier_eV_per_cell": 1.03, "barrier_over_the_lowest_uniform_one": 0.58, "rows_of_oxygen_at_the_top": {"under a fifth of the way": 4, "on their way": 4, "over four fifths of the way": 0}}, "top": {"r²SCAN+rVV10": {"a_b_c_A": [5.27, 5.002, 5.099], "volume_per_cation_site_A3": 33.61, "by_element": {"Sn": {"coordination": 5.0, "bond_A": 2.277, "bader_charge_e": 1.45}, "Zr": {"coordination": 6.5, "bond_A": 2.141, "bader_charge_e": 2.68}, "O": {"coordination": 3.3, "bond_A": 2.141, "bader_charge_e": -1.34}}, "mean_anion_shifts_from_fluorite_A": {"tetragonal_along_a": 0.344, "polar_along_c": 0.483, "antipolar_along_c": 0.497}}, "gap_eV": {"r²SCAN+rVV10": 2.85, "HSE06": 3.5}}}, "changes": {"from": "ZrO2 with Sn on 6.25% of the cation sites, stress-free", "the barrier to uniform reversal with the layers changing roles, in meV per formula unit": "Not compared, as the two cases' bands pass by different structures halfway.", "the barrier to uniform reversal across the cation planes, in meV per formula unit": {"r²SCAN+rVV10": -15.9, "r²SCAN": -17.6, "PBEsol": -18.3, "LDA": -18.1, "HSE06": -18.9, "methods_agree_on_the_sign": "yes"}, "the barrier on the lowest free path found, in meV per formula unit": {"r²SCAN+rVV10": -2.1, "r²SCAN": 6.4, "PBEsol": -1.7, "LDA": -3.4, "HSE06": 14.9, "methods_agree_on_the_sign": "no", "note": "In the other case the free path's top may not be its true saddle. The two paths lead to different reversed states, by different routes, which the methods can rank differently."}, "the polarisation that reverses across the cation planes, in μC/cm²": {"r²SCAN+rVV10": -2.8, "r²SCAN": -3.3, "PBEsol": -2.9, "LDA": -2.6, "methods_agree_on_the_sign": "yes"}}, "r²SCAN+rVV10_structure_at_the_top_with_the_layers_changing_roles": {"cell_A": [[10.54, 0.0, 0.0], [0.0, 10.192, 0.0], [0.0, 0.0, 10.212]], "fractional_positions": {"Sn": "0.9980 0.9870 0.0149; 0.2545 0.4866 0.2600", "Zr": "0.0121 0.0028 0.5294; 0.9790 0.2494 0.2720; 0.9920 0.2689 0.7803; 0.0104 0.4989 0.0332; 0.0177 0.4955 0.5191; 0.9854 0.7569 0.2818; 0.0081 0.7482 0.7653; 0.2323 0.9960 0.2793; 0.2462 0.9981 0.7695; 0.2362 0.2331 0.0126; 0.2648 0.2639 0.5278; 0.2416 0.5001 0.7834; 0.2617 0.7612 0.0315; 0.2630 0.7549 0.5219; 0.5036 0.0091 0.0299; 0.5073 0.9986 0.5309; 0.4919 0.2488 0.2805; 0.4900 0.2664 0.7845; 0.5069 0.5141 0.0200; 0.5147 0.4958 0.5302; 0.4914 0.7576 0.2820; 0.4943 0.7581 0.7729; 0.7371 0.9991 0.2781; 0.7421 0.0135 0.7712; 0.7488 0.2529 0.0240; 0.7653 0.2656 0.5312; 0.7384 0.5014 0.2793; 0.7496 0.5088 0.7817; 0.7520 0.7547 0.0326; 0.7651 0.7638 0.5346", "O": "0.1522 0.0928 0.1184; 0.0733 0.1036 0.3656; 0.1739 0.1075 0.6142; 0.0988 0.1241 0.8740; 0.0904 0.3498 0.1404; 0.1469 0.3661 0.4033; 0.1129 0.3698 0.6514; 0.1413 0.3697 0.8991; 0.1690 0.6010 0.1045; 0.0825 0.6063 0.3653; 0.1672 0.6173 0.6293; 0.0820 0.6013 0.8676; 0.1050 0.8523 0.1512; 0.1413 0.8658 0.4029; 0.1113 0.8732 0.6473; 0.1609 0.8581 0.8867; 0.4001 0.1651 0.1216; 0.3274 0.1427 0.3743; 0.4216 0.1469 0.6323; 0.3439 0.1361 0.8764; 0.4087 0.3714 0.4168; 0.3619 0.3927 0.6594; 0.3875 0.3837 0.9172; 0.4179 0.6577 0.1225; 0.3321 0.6446 0.3716; 0.4213 0.6472 0.6232; 0.3457 0.6396 0.8784; 0.3532 0.9010 0.1487; 0.3927 0.8866 0.4022; 0.3614 0.8860 0.6494; 0.4087 0.8862 0.9002; 0.6480 0.1249 0.1377; 0.5760 0.1006 0.3738; 0.6683 0.1122 0.6180; 0.5927 0.1301 0.8854; 0.5766 0.3824 0.1542; 0.6502 0.3656 0.4016; 0.6139 0.3696 0.6564; 0.6428 0.3857 0.9038; 0.6606 0.6150 0.1293; 0.5787 0.6044 0.3731; 0.6708 0.6146 0.6279; 0.5996 0.6302 0.8828; 0.5973 0.8761 0.1507; 0.6441 0.8635 0.4028; 0.6116 0.8733 0.6548; 0.6670 0.8915 0.9087; 0.8970 0.1332 0.1253; 0.8248 0.1469 0.3772; 0.9215 0.1523 0.6250; 0.8363 0.1590 0.8679; 0.8382 0.3787 0.1516; 0.8961 0.3871 0.3999; 0.8629 0.3971 0.6520; 0.8915 0.4007 0.9001; 0.9091 0.6350 0.1330; 0.8276 0.6463 0.3812; 0.9231 0.6492 0.6180; 0.8423 0.6724 0.8713; 0.8428 0.8722 0.1641; 0.8921 0.8896 0.4101; 0.8648 0.8910 0.6698"}}, "run_times": ["tighter r²SCAN+rVV10 relaxations of the phases in our DFT code, 4 runs (94 atoms): 91 to 209 s each on 8 vCPUs (AMD EPYC, Intel Xeon).", "one route's r²SCAN+rVV10 relaxations and elastic bands in our DFT code, with starts and steps from PET-MAD, 3 runs (94 atoms): 726 to 4,305 s each on 8 vCPUs (AMD EPYC, Intel Xeon).", "a search for paths with PET-MAD, and its r²SCAN+rVV10 saddles in our DFT code, 2 runs (94 atoms): 792 to 962 s each on 16 vCPUs (Intel Xeon).", "r²SCAN+rVV10 single points in our DFT code, with a search for lower electronic states and Bader charges (94 atoms): 894 s on 8 vCPUs (AMD EPYC).", "the phases, bands and saddle relaxed again in r²SCAN, in our DFT code, with steps from PET-MAD (94 atoms): 1,052 s on 8 vCPUs (AMD EPYC).", "tighter r²SCAN relaxations of the phases in our DFT code (94 atoms): 159 s on 8 vCPUs (AMD EPYC).", "r²SCAN single points in our DFT code, with a search for lower electronic states (94 atoms): 368 s on 8 vCPUs (AMD EPYC).", "the phases, bands and saddle relaxed again in PBEsol, in our DFT code, with steps from PET-MAD (94 atoms): 738 s on 8 vCPUs (AMD EPYC).", "tighter PBEsol relaxations of the phases in our DFT code (94 atoms): 119 s on 8 vCPUs (AMD EPYC).", "PBEsol single points in our DFT code, with a search for lower electronic states (94 atoms): 201 s on 8 vCPUs (Intel Xeon).", "the phases, bands and saddle relaxed again in LDA, in our DFT code, with steps from PET-MAD (94 atoms): 825 s on 8 vCPUs (AMD EPYC).", "tighter LDA relaxations of the phases in our DFT code (94 atoms): 106 s on 8 vCPUs (AMD EPYC).", "LDA single points in our DFT code, with a search for lower electronic states (94 atoms): 194 s on 8 vCPUs (Intel Xeon).", "HSE06 single points in our DFT code, with a search for lower electronic states (94 atoms): 64 s on one H100.", "r²SCAN+rVV10 single points in our DFT code, with a search for lower electronic states and Berry phases (94 atoms): 860 s on 16 vCPUs (AMD EPYC).", "r²SCAN single points in our DFT code, with a search for lower electronic states and Berry phases (94 atoms): 812 s on 8 vCPUs (AMD EPYC).", "PBEsol single points in our DFT code, with a search for lower electronic states and Berry phases (94 atoms): 234 s on 8 vCPUs (AMD EPYC).", "LDA single points in our DFT code, with a search for lower electronic states and Berry phases (94 atoms): 375 s on 8 vCPUs (Intel Xeon)."]}